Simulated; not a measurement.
{"formula": "RbPbF3", "space_group": "Pm-3m", "property": "refractive index and optical absorption", "method": {"name": "r²SCAN by independent particles, moved to HSE06's gap, without excitons, local fields, phonons or spin–orbit coupling", "program": "dft", "known_error": "In our tests on 54 crystals with direct gaps over 1.2 eV, it missed the refractive index measured below the gap by 3% on average, while Abbe numbers were about a quarter too high, and absorption near the edge was often only half the measured."}, "notes": ["The onsets share the error of HSE06's gap. In our tests on ten halides of Tl or Pb, HSE06 without spin–orbit coupling missed the measured gap by 0.3 eV on average, either way.", "In our tests on five halides of Tl or Pb, HSE06's gap with the coupling was 0.4 to 1.0 eV narrower than the measured one.", "The remaining notes are on the crystal's structure and ground state.", "A real form can lie above another if it is made at high pressure or temperature. DFT can also misrank two forms, as r²SCAN puts rutile above anatase, and hcp Co above bcc.", "Without spin–orbit coupling, the gap in r²SCAN of a halide of Tl or Pb is typically about 10% too narrow.", "With spin–orbit coupling a gap in r²SCAN is usually too narrow, so it needn't be nearer the real one than the gap without."], "caution": "Some of these results are doubtful; see the notes after them.", "structure": {"cell": {"a": 4.797}, "sites": [["Rb", "1a", 0, 0, 0], ["Pb", "1b", 0.5, 0.5, 0.5], ["F", "3c", 0, 0.5, 0.5]], "relaxed_in": "r²SCAN", "starting_structure": "a calculated one from the Materials Project"}, "values": {"refractive_index_at_long_wavelengths": 1.65, "electronic_permittivity": 2.73, "refractive_index_at_589_nm": 1.69, "abbe_number": 22, "onset_of_direct_absorption_at_1_per_μm_eV": 3.96, "onset_above_band_gap_eV": 0.02, "onset_of_direct_absorption_at_10_per_μm_eV": 4.6, "direct_absorption_at_589_nm_per_μm": 0, "efficiency_of_an_ideal_solar_cell_0.5_μm_thick_by_direct_absorption_percent": 0.0}, "ground_state": {"method": "r²SCAN", "program": "dft", "energy_above_hull_meV_per_atom": 68, "magnetic_order": "none"}, "notes_on_the_results": {"notes": ["Every transition is moved up by 0.61 eV, which makes the least direct gap 3.95 eV, as in HSE06. That is also its band gap, to within 0.02 eV.", "The transition across r²SCAN's least direct gap, at R, is allowed: its Kane energy 2|p|²/m is 7.82 eV, as a mean over polarisations. That is summed over the 3 transitions within about 0.03 eV of the lowest.", "Up to 11 eV, the mean ε₂, smoothed, has peaks of 3.8 at 6.0 eV, 2.6 at 8.5 eV and 1.7 at 10.4 eV.", "Spin–orbit coupling, which is left out, narrows the least direct gap by 1.20 eV, and may move the onsets by as much. A solar cell's efficiency could be far from this one.", "The remaining notes are on the crystal's structure and ground state.", "The crystal lies 68 meV per atom above another structure of this formula, one built by analogy with a form of CsSnF₃, in space group Pnma."]}, "run_times": {"this_property": ["HSE06 single point with band energies (5 atoms, 54 k-points, bands at 1 k-point): 8 s on 16 vCPUs (AMD EPYC).", "r²SCAN single point with independent-particle optics, 2 runs (5 atoms, 128 k-points): 4 s (1 k-point for the optics, 11 empty bands) and 15 s (22 empty bands) on 4 vCPUs (AMD EPYC).", "Together these used 3.4 vCPU-minutes."]}}